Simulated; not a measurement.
{"series": "A free film of a compound in the phase wurtzite (P6₃mc) with (0001) faces, 7 layers of cations thick, in a 2×2 cell, at its crystal's own lattice, with 3 × (OH⁻ added on the polarisation's positive face and H⁺ added on its negative one) in the cell, doped with 1 × (1 In for the host's cation) in the cell", "what_changes": "the compound", "about": "These values are gathered from the members' own records, and the series may have further members that aren't given here. A pair of members is compared in the methods that have both. The methods disagree on it if two put it in opposite orders, each by more than any stated margin, and it's otherwise too close to tell if one is within that margin. Signs are counted likewise. A percentage is null where the mean size is within the margin. Agreement between methods doesn't show that they're right.", "quantities": [{"quantity": "the segregation energy from the middle to the top layer, in eV for each atom of the first-named dopant", "methods_and_checks": ["Single points, in VASP unless another code is named, on r²SCAN+rVV10 structures that the learned potential PET-MAD searched, at 0 K with static nuclei. One-shot HSE06 is HSE06's energy and levels on r²SCAN+rVV10's orbitals, without self-consistency. Each member is in the lowest form that was found to keep its phase and its dopants' depth, and their sites in those needn't be alike. r²SCAN+rVV10's segregation energies, against 4 estimated from annealed surfaces (Y in ZrO2 and Al2O3, Ca in MgO and Mg in Al2O3): 143% off on average (our mark is 50%), and 3 are too large in size; 4 of 4 have the right sign. This missed our marks. Their trends across dopants, and the solution energies, are unchecked. A search with twice the effort, from another seed, found a lower form, by over 0.05 eV a cell, in 3 of 35 of the dopants' depths that keep their phase. The largest gain was 1.05 eV a cell, or 70% of their mean solution energy."], "members": [{"member": "AlN", "note": "Its top is the polarisation's positive face.", "r²SCAN+rVV10": -1.254, "r²SCAN": -1.278, "PBEsol": -1.037, "LDA": -1.033, "one-shot HSE06": -1.22}, {"member": "GaN", "note": "Its top is the polarisation's positive face.", "r²SCAN+rVV10": -1.356, "r²SCAN": -1.355, "PBEsol": -1.225, "LDA": -1.25, "one-shot HSE06": -1.329}], "agreement": {"margin": 0.03, "all methods": {"on_each_member's_sign": {"agree": 2, "disagree": 0}, "on_each_pair's_order": {"agree": 1, "disagree": 0}}, "r²SCAN against r²SCAN+rVV10": {"on_each_member's_sign": {"agree": 2, "disagree": 0}, "on_each_pair's_order": {"agree": 1, "disagree": 0}, "mean_difference": -0.0115, "mean_absolute_difference_as_percent_of_the_mean_size": 1.0, "mean_absolute_difference_in_changes_between_members_as_percent_of_their_mean_size": 24.5}, "PBEsol against r²SCAN+rVV10": {"on_each_member's_sign": {"agree": 2, "disagree": 0}, "on_each_pair's_order": {"agree": 1, "disagree": 0}, "mean_difference": 0.174, "mean_absolute_difference_as_percent_of_the_mean_size": 13.3, "mean_absolute_difference_in_changes_between_members_as_percent_of_their_mean_size": 84.3}, "LDA against r²SCAN+rVV10": {"on_each_member's_sign": {"agree": 2, "disagree": 0}, "on_each_pair's_order": {"agree": 1, "disagree": 0}, "mean_difference": 0.164, "mean_absolute_difference_as_percent_of_the_mean_size": 12.5, "mean_absolute_difference_in_changes_between_members_as_percent_of_their_mean_size": 112.7}, "one-shot HSE06 against r²SCAN+rVV10": {"on_each_member's_sign": {"agree": 2, "disagree": 0}, "on_each_pair's_order": {"agree": 1, "disagree": 0}, "mean_difference": 0.0305, "mean_absolute_difference_as_percent_of_the_mean_size": 2.3, "mean_absolute_difference_in_changes_between_members_as_percent_of_their_mean_size": 6.9}}}, {"quantity": "the segregation energy from the middle to the bottom layer, in eV for each atom of the first-named dopant", "methods_and_checks": ["Single points, in VASP unless another code is named, on r²SCAN+rVV10 structures that the learned potential PET-MAD searched, at 0 K with static nuclei. One-shot HSE06 is HSE06's energy and levels on r²SCAN+rVV10's orbitals, without self-consistency. Each member is in the lowest form that was found to keep its phase and its dopants' depth, and their sites in those needn't be alike. r²SCAN+rVV10's segregation energies, against 4 estimated from annealed surfaces (Y in ZrO2 and Al2O3, Ca in MgO and Mg in Al2O3): 143% off on average (our mark is 50%), and 3 are too large in size; 4 of 4 have the right sign. This missed our marks. Their trends across dopants, and the solution energies, are unchecked. A search with twice the effort, from another seed, found a lower form, by over 0.05 eV a cell, in 3 of 35 of the dopants' depths that keep their phase. The largest gain was 1.05 eV a cell, or 70% of their mean solution energy."], "members": [{"member": "AlN", "note": "Its top is the polarisation's positive face.", "r²SCAN+rVV10": -0.045, "r²SCAN": -0.064, "PBEsol": -0.082, "LDA": -0.089, "one-shot HSE06": -0.089}, {"member": "GaN", "note": "Its top is the polarisation's positive face.", "r²SCAN+rVV10": 0.019, "r²SCAN": 0.018, "PBEsol": 0.012, "LDA": -0.008, "one-shot HSE06": 0.007}], "agreement": {"margin": 0.03, "all methods": {"on_each_member's_sign": {"agree": 1, "disagree": 0, "too_close_to_tell": 1}, "on_each_pair's_order": {"agree": 1, "disagree": 0}}, "r²SCAN against r²SCAN+rVV10": {"on_each_member's_sign": {"agree": 1, "disagree": 0, "too_close_to_tell": 1}, "on_each_pair's_order": {"agree": 1, "disagree": 0}, "mean_difference": -0.01, "mean_absolute_difference_as_percent_of_the_mean_size": 31.3, "mean_absolute_difference_in_changes_between_members_as_percent_of_their_mean_size": 28.1}, "PBEsol against r²SCAN+rVV10": {"on_each_member's_sign": {"agree": 1, "disagree": 0, "too_close_to_tell": 1}, "on_each_pair's_order": {"agree": 1, "disagree": 0}, "mean_difference": -0.022, "mean_absolute_difference_as_percent_of_the_mean_size": 68.8, "mean_absolute_difference_in_changes_between_members_as_percent_of_their_mean_size": 46.9}, "LDA against r²SCAN+rVV10": {"on_each_member's_sign": {"agree": 1, "disagree": 0, "too_close_to_tell": 1}, "on_each_pair's_order": {"agree": 1, "disagree": 0}, "mean_difference": -0.0355, "mean_absolute_difference_as_percent_of_the_mean_size": 110.9, "mean_absolute_difference_in_changes_between_members_as_percent_of_their_mean_size": 26.6}, "one-shot HSE06 against r²SCAN+rVV10": {"on_each_member's_sign": {"agree": 1, "disagree": 0, "too_close_to_tell": 1}, "on_each_pair's_order": {"agree": 1, "disagree": 0}, "mean_difference": -0.028, "mean_absolute_difference_as_percent_of_the_mean_size": 87.5, "mean_absolute_difference_in_changes_between_members_as_percent_of_their_mean_size": 50.0}}}, {"quantity": "the solution energy in the middle, against the dopants' and the host's own compounds, in eV for each atom of the first-named dopant", "methods_and_checks": ["Single points, in VASP unless another code is named, on r²SCAN+rVV10 structures that the learned potential PET-MAD searched, at 0 K with static nuclei. One-shot HSE06 is HSE06's energy and levels on r²SCAN+rVV10's orbitals, without self-consistency. Each member is in the lowest form that was found to keep its phase and its dopants' depth, and their sites in those needn't be alike. r²SCAN+rVV10's segregation energies, against 4 estimated from annealed surfaces (Y in ZrO2 and Al2O3, Ca in MgO and Mg in Al2O3): 143% off on average (our mark is 50%), and 3 are too large in size; 4 of 4 have the right sign. This missed our marks. Their trends across dopants, and the solution energies, are unchecked. A search with twice the effort, from another seed, found a lower form, by over 0.05 eV a cell, in 3 of 35 of the dopants' depths that keep their phase. The largest gain was 1.05 eV a cell, or 70% of their mean solution energy."], "members": [{"member": "AlN", "note": "Its top is the polarisation's positive face.", "r²SCAN+rVV10": 0.764, "r²SCAN": 0.809, "PBEsol": 0.715, "LDA": 0.584, "one-shot HSE06": 0.77}, {"member": "GaN", "note": "Its top is the polarisation's positive face.", "r²SCAN+rVV10": 0.507, "r²SCAN": 0.542, "PBEsol": 0.474, "LDA": 0.375, "one-shot HSE06": 0.522}], "agreement": {"margin": 0.03, "all methods": {"on_each_member's_sign": {"agree": 2, "disagree": 0}, "on_each_pair's_order": {"agree": 1, "disagree": 0}}, "r²SCAN against r²SCAN+rVV10": {"on_each_member's_sign": {"agree": 2, "disagree": 0}, "on_each_pair's_order": {"agree": 1, "disagree": 0}, "mean_difference": 0.04, "mean_absolute_difference_as_percent_of_the_mean_size": 6.3, "mean_absolute_difference_in_changes_between_members_as_percent_of_their_mean_size": 3.9}, "PBEsol against r²SCAN+rVV10": {"on_each_member's_sign": {"agree": 2, "disagree": 0}, "on_each_pair's_order": {"agree": 1, "disagree": 0}, "mean_difference": -0.041, "mean_absolute_difference_as_percent_of_the_mean_size": 6.5, "mean_absolute_difference_in_changes_between_members_as_percent_of_their_mean_size": 6.2}, "LDA against r²SCAN+rVV10": {"on_each_member's_sign": {"agree": 2, "disagree": 0}, "on_each_pair's_order": {"agree": 1, "disagree": 0}, "mean_difference": -0.156, "mean_absolute_difference_as_percent_of_the_mean_size": 24.5, "mean_absolute_difference_in_changes_between_members_as_percent_of_their_mean_size": 18.7}, "one-shot HSE06 against r²SCAN+rVV10": {"on_each_member's_sign": {"agree": 2, "disagree": 0}, "on_each_pair's_order": {"agree": 1, "disagree": 0}, "mean_difference": 0.0105, "mean_absolute_difference_as_percent_of_the_mean_size": 1.7, "mean_absolute_difference_in_changes_between_members_as_percent_of_their_mean_size": 3.5}}}, {"quantity": "the solution energy in the top layer, against the dopants' and the host's own compounds, in eV for each atom of the first-named dopant", "methods_and_checks": ["Single points, in VASP unless another code is named, on r²SCAN+rVV10 structures that the learned potential PET-MAD searched, at 0 K with static nuclei. One-shot HSE06 is HSE06's energy and levels on r²SCAN+rVV10's orbitals, without self-consistency. Each member is in the lowest form that was found to keep its phase and its dopants' depth, and their sites in those needn't be alike. r²SCAN+rVV10's segregation energies, against 4 estimated from annealed surfaces (Y in ZrO2 and Al2O3, Ca in MgO and Mg in Al2O3): 143% off on average (our mark is 50%), and 3 are too large in size; 4 of 4 have the right sign. This missed our marks. Their trends across dopants, and the solution energies, are unchecked. A search with twice the effort, from another seed, found a lower form, by over 0.05 eV a cell, in 3 of 35 of the dopants' depths that keep their phase. The largest gain was 1.05 eV a cell, or 70% of their mean solution energy."], "members": [{"member": "AlN", "note": "Its top is the polarisation's positive face.", "r²SCAN+rVV10": -0.49, "r²SCAN": -0.47, "PBEsol": -0.321, "LDA": -0.449, "one-shot HSE06": -0.45}, {"member": "GaN", "note": "Its top is the polarisation's positive face.", "r²SCAN+rVV10": -0.849, "r²SCAN": -0.813, "PBEsol": -0.751, "LDA": -0.875, "one-shot HSE06": -0.807}], "agreement": {"margin": 0.03, "all methods": {"on_each_member's_sign": {"agree": 2, "disagree": 0}, "on_each_pair's_order": {"agree": 1, "disagree": 0}}, "r²SCAN against r²SCAN+rVV10": {"on_each_member's_sign": {"agree": 2, "disagree": 0}, "on_each_pair's_order": {"agree": 1, "disagree": 0}, "mean_difference": 0.028, "mean_absolute_difference_as_percent_of_the_mean_size": 4.2, "mean_absolute_difference_in_changes_between_members_as_percent_of_their_mean_size": 4.5}, "PBEsol against r²SCAN+rVV10": {"on_each_member's_sign": {"agree": 2, "disagree": 0}, "on_each_pair's_order": {"agree": 1, "disagree": 0}, "mean_difference": 0.133, "mean_absolute_difference_as_percent_of_the_mean_size": 19.9, "mean_absolute_difference_in_changes_between_members_as_percent_of_their_mean_size": 19.8}, "LDA against r²SCAN+rVV10": {"on_each_member's_sign": {"agree": 2, "disagree": 0}, "on_each_pair's_order": {"agree": 1, "disagree": 0}, "mean_difference": 0.0075, "mean_absolute_difference_as_percent_of_the_mean_size": 5.0, "mean_absolute_difference_in_changes_between_members_as_percent_of_their_mean_size": 18.7}, "one-shot HSE06 against r²SCAN+rVV10": {"on_each_member's_sign": {"agree": 2, "disagree": 0}, "on_each_pair's_order": {"agree": 1, "disagree": 0}, "mean_difference": 0.041, "mean_absolute_difference_as_percent_of_the_mean_size": 6.1, "mean_absolute_difference_in_changes_between_members_as_percent_of_their_mean_size": 0.6}}}, {"quantity": "the change in the top's vacuum level over the bottom's, with the dopants in the top layer, in eV", "methods_and_checks": ["Single points, in VASP unless another code is named, on r²SCAN+rVV10 structures that the learned potential PET-MAD searched, at 0 K with static nuclei. One-shot HSE06 is HSE06's energy and levels on r²SCAN+rVV10's orbitals, without self-consistency. Each member is in the lowest form that was found to keep its phase and its dopants' depth, and their sites in those needn't be alike. It hasn't been checked against measurements. A search with twice the effort, from another seed, found a lower form, by over 0.05 eV a cell, in 3 of 35 of the dopants' depths that keep their phase. The largest gain was 1.05 eV a cell, or 70% of their mean solution energy. With hydrogen on the faces, the levels depend on which of several nearly tied arrangements is lowest. In 33 of our first 94 watered films with several forms, those within 0.1 eV of each other differed by over 0.5 eV in the vacuum's step, and by up to 1.9 eV, or 30% of an ionisation energy. A doped film often has several nearly tied forms, and which is lowest can change the vacuum's step by 1 eV, or as much as its whole size."], "members": [{"member": "AlN", "note": "Its top is the polarisation's positive face.", "r²SCAN+rVV10": 0.05, "r²SCAN": 0.06, "PBEsol": 0.04, "LDA": 0.05}, {"member": "GaN", "note": "Its top is the polarisation's positive face.", "r²SCAN+rVV10": 0.11, "r²SCAN": 0.11, "PBEsol": 0.1, "LDA": 0.1}], "agreement": {"margin": 0.05, "all methods": {"on_each_member's_sign": {"agree": 1, "disagree": 0, "too_close_to_tell": 1}, "on_each_pair's_order": {"agree": 0, "disagree": 0, "too_close_to_tell": 1}}, "r²SCAN against r²SCAN+rVV10": {"on_each_member's_sign": {"agree": 1, "disagree": 0, "too_close_to_tell": 1}, "on_each_pair's_order": {"agree": 0, "disagree": 0, "too_close_to_tell": 1}, "mean_difference": 0.005, "mean_absolute_difference_as_percent_of_the_mean_size": 6.2, "mean_absolute_difference_in_changes_between_members_as_percent_of_their_mean_size": 16.7}, "PBEsol against r²SCAN+rVV10": {"on_each_member's_sign": {"agree": 1, "disagree": 0, "too_close_to_tell": 1}, "on_each_pair's_order": {"agree": 1, "disagree": 0}, "mean_difference": -0.01, "mean_absolute_difference_as_percent_of_the_mean_size": 12.5, "mean_absolute_difference_in_changes_between_members_as_percent_of_their_mean_size": 0.0}, "LDA against r²SCAN+rVV10": {"on_each_member's_sign": {"agree": 1, "disagree": 0, "too_close_to_tell": 1}, "on_each_pair's_order": {"agree": 0, "disagree": 0, "too_close_to_tell": 1}, "mean_difference": -0.005, "mean_absolute_difference_as_percent_of_the_mean_size": 6.2, "mean_absolute_difference_in_changes_between_members_as_percent_of_their_mean_size": 16.7}}}]}